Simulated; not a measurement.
{"material": "Ag(111) on RuO₂(110) (rutile structure)", "family": "metal films on metallic oxides", "design": {"metal": "Ag(111)", "substrate": "RuO2(110)"}, "interface": "Ag(111) on RuO₂(110) (rutile structure)", "metal_structure": "fcc", "model": "A clean film on a clean face, at 0 K. It is strained to a common cell with at least six of its atoms to a layer, and never to a smaller one or a multiple of that, even where the two lattices match, so it usually meets the face at many different sites. The work of adhesion is the work to part them, or twice the metal's surface energy if that is less. The contact angle follows from it by the Young–Dupré equation.", "method": "r²SCAN+rVV10 with PAW at 450 eV, in the DFT code. The learned potential PET-MAD searched for the face's reconstruction and the film's placing, and DFT relaxed the lowest that it found, with the ceramic's lower half held and the film's outer layers rigid. There is no dipole correction. Each material's crystal and surface energy, and an insulator's band edges, were calculated once beforehand, and aren't among this design's timed runs.", "check_against_measurements": {"summary": "No measurement of wetting was found for these crystals, so the values are unchecked. On insulating oxides and halides, the same method's changes were 0.73 J/m² off, against 0.84 for predicting none.", "properties": {}}, "caution": "Some of these results are doubtful; see the notes after them.", "work_of_adhesion_J_per_m2": 1.48, "work_to_part_J_per_m2": 1.48, "work_to_part_before_sides_relax_J_per_m2": 1.79, "work_to_part_by_PET_MAD_J_per_m2": 1.04, "contact_angle_degrees": 79, "metal_surface_energy_J_per_m2": 1.24, "ceramic_surface_energy_mean_of_both_faces_J_per_m2": 1.71, "first_layer_above_highest_ceramic_atom_angstrom": 1.65, "first_layer_to_nearest_ceramic_atom": {"Ag–O": {"least_angstrom": 2.12, "mean_angstrom": 2.5}, "Ag–Ru": {"least_angstrom": 2.95, "mean_angstrom": 3.21}}, "in_the_top_angstrom_of_a_cell_of_the_bare_face": "1 O", "area_angstrom2": 117.6, "film_principal_strains": [0.0666, 0.0224], "angle_as_laid_between_film_shortest_in_plane_bond_and_face_shortest_repeat_degrees": 16.2, "k_mesh": [3, 2, 1], "crystals": ["RuO₂ is indexed in P42/mnm, with a = 4.467 Å, c = 3.104 Å, as DFT relaxed it. It started from the Crystallography Open Database's entry 9007541, which PET-MAD relaxed first."], "structure_relaxed_by_PET_MAD": {"cell_angstrom": [[-6.317, 6.208, 0.0], [-6.317, -12.415, 0.0], [0.0, 0.0, 28.427]], "elements": ["O", "O", "O", "O", "O", "O", "Ru", "Ru", "Ru", "Ru", "Ru", "Ru", "Ru", "Ru", "Ru", "Ru", "Ru", "Ru", "O", "O", "O", "O", "O", "O", "O", "O", "O", "O", "O", "O", "O", "O", "O", "O", "O", "O", "O", "O", "O", "O", "O", "O", "Ru", "Ru", "Ru", "Ru", "Ru", "Ru", "Ru", "Ru", "Ru", "Ru", "Ru", "Ru", "O", "O", "O", "O", "O", "O", "O", "O", "O", "O", "O", "O", "O", "O", "O", "O", "O", "O", "O", "O", "O", "O", "O", "O", "Ru", "Ru", "Ru", "Ru", "Ru", "Ru", "Ru", "Ru", "Ru", "Ru", "Ru", "Ru", "O", "O", "O", "O", "O", "O", "O", "O", "O", "O", "O", "O", "O", "O", "O", "O", "O", "O", "Ag", "Ag", "Ag", "Ag", "Ag", "Ag", "Ag", "Ag", "Ag", "Ag", "Ag", "Ag", "Ag", "Ag", "Ag", "Ag", "Ag", "Ag", "Ag", "Ag", "Ag", "Ag", "Ag", "Ag", "Ag", "Ag", "Ag", "Ag", "Ag", "Ag", "Ag", "Ag", "Ag", "Ag", "Ag", "Ag", "Ag", "Ag", "Ag", "Ag", "Ag", "Ag", "Ag", "Ag", "Ag", "Ag", "Ag", "Ag", "Ag", "Ag", "Ag", "Ag", "Ag", "Ag", "Ag", "Ag", "Ag", "Ag", "Ag", "Ag"], "positions_angstrom": [[-3.16, 3.102, 5.5], [-9.477, -6.209, 5.5], [-9.477, -3.105, 5.5], [-3.16, -0.001, 5.5], [-3.16, -6.209, 5.5], [-3.16, -3.105, 5.5], [-6.318, -9.313, 6.749], [-6.318, -6.209, 6.749], [-6.318, -3.105, 6.749], [-0.001, -0.002, 6.749], [-6.318, -0.002, 6.749], [-6.318, 3.102, 6.749], [-9.477, -7.761, 6.582], [-9.477, -4.657, 6.582], [-9.477, -1.553, 6.582], [-3.16, 1.551, 6.582], [-3.16, -4.657, 6.582], [-3.16, -1.553, 6.582], [-5.114, 4.654, 6.62], [-11.432, -4.657, 6.62], [-5.114, -7.761, 6.62], [-5.114, 1.55, 6.62], [-5.114, -4.657, 6.62], [-5.114, -1.553, 6.62], [-7.522, -7.761, 6.62], [-7.522, -4.658, 6.62], [-7.522, -1.554, 6.62], [-7.522, -10.865, 6.62], [-7.522, 1.55, 6.62], [-1.205, -1.554, 6.62], [-3.159, 3.103, 7.896], [-9.477, -6.208, 7.896], [-9.477, -3.104, 7.896], [-3.159, -0.001, 7.896], [-3.159, -6.208, 7.896], [-3.159, -3.104, 7.896], [-6.317, -9.312, 8.608], [-6.317, -6.208, 8.608], [-6.317, -3.104, 8.608], [-0.0, -0.0, 8.608], [-6.317, -0.0, 8.608], [-6.317, 3.104, 8.608], [-3.159, 3.104, 9.824], [-9.476, -6.208, 9.824], [-9.476, -3.104, 9.824], [-3.159, -0.0, 9.824], [-3.159, -6.208, 9.824], [-3.159, -3.104, 9.824], [-6.317, -7.76, 9.824], [-6.317, -4.656, 9.824], [-6.317, -1.552, 9.824], [-6.317, -10.863, 9.824], [-6.317, 1.552, 9.824], [-6.317, 4.656, 9.824], [-8.246, -7.76, 9.824], [-8.246, -4.656, 9.824], [-8.246, -1.552, 9.824], [-1.929, 1.552, 9.824], [-8.246, 1.552, 9.824], [-1.929, -1.552, 9.824], [-10.705, -7.76, 9.824], [-10.705, -4.656, 9.824], [-4.388, -7.76, 9.824], [-4.388, 1.552, 9.824], [-4.388, -4.656, 9.824], [-4.388, -1.552, 9.824], [-6.314, -9.312, 11.066], [-6.321, -6.206, 11.063], [-6.314, -3.105, 11.061], [0.006, -0.002, 11.055], [-6.315, -0.002, 11.067], [-6.325, 3.106, 11.057], [-3.141, 3.098, 11.771], [-9.464, -6.217, 11.761], [-9.476, -3.104, 11.765], [-3.164, 0.001, 11.771], [-3.148, -6.215, 11.766], [-3.151, -3.101, 11.762], [-6.308, -9.322, 12.976], [-6.308, -6.208, 12.968], [-6.316, -3.113, 12.962], [0.008, -0.012, 12.959], [-6.318, -0.007, 12.973], [-6.315, 3.104, 12.962], [-9.463, -7.768, 12.999], [-9.478, -4.662, 12.987], [-9.476, -1.558, 12.992], [-3.155, 1.549, 12.999], [-3.146, -4.657, 12.986], [-3.161, -1.55, 13.0], [-5.092, 4.643, 13.039], [-11.416, -4.672, 13.022], [-5.094, -7.755, 13.028], [-5.1, 1.563, 13.044], [-5.086, -4.66, 13.035], [-5.103, -1.562, 13.055], [-7.521, -7.766, 13.062], [-7.537, -4.652, 13.046], [-7.539, -1.568, 13.037], [-7.53, -10.883, 13.051], [-7.529, 1.551, 13.023], [-1.217, -1.542, 13.044], [-3.087, 3.093, 14.276], [-9.481, -6.207, 14.188], [-9.582, -3.109, 14.267], [-3.252, 0.013, 14.258], [-9.41, -0.006, 14.273], [-3.106, -3.113, 14.196], [-3.555, -3.714, 16.196], [-5.684, -1.781, 15.9], [-6.449, -4.614, 15.904], [-7.163, -7.472, 15.883], [-7.928, -10.301, 15.904], [-2.484, -0.8, 16.139], [-7.699, 0.332, 15.881], [-8.439, -2.571, 16.074], [-9.334, -5.525, 16.2], [-10.483, -8.49, 16.029], [-4.936, 1.022, 15.852], [-4.427, -6.621, 16.022], [-5.139, -9.565, 15.844], [-12.296, -6.228, 15.987], [-6.932, 3.222, 15.93], [-2.205, -2.56, 18.323], [-4.377, -0.567, 18.246], [-5.258, -3.443, 18.3], [-6.061, -6.333, 18.256], [-6.814, -9.205, 18.224], [-7.653, -12.04, 18.31], [-6.457, 1.523, 18.209], [-7.294, -1.328, 18.261], [-8.129, -4.26, 18.318], [-8.99, -7.284, 18.274], [-9.828, -10.143, 18.216], [-3.073, -5.497, 18.286], [-10.247, -2.175, 18.252], [-11.066, -5.053, 18.296], [-11.95, -7.979, 18.28], [-0.989, -1.413, 20.574], [-3.094, 0.657, 20.574], [-3.937, -2.24, 20.574], [-4.779, -5.137, 20.574], [-5.621, -8.034, 20.574], [-6.464, -10.931, 20.574], [-5.2, 2.726, 20.574], [-6.042, -0.171, 20.574], [-6.885, -3.068, 20.574], [-7.727, -5.965, 20.574], [-8.569, -8.862, 20.574], [-8.148, 1.898, 20.574], [-8.991, -0.999, 20.574], [-9.833, -3.896, 20.574], [-10.675, -6.792, 20.574], [-3.516, -3.896, 22.927], [-5.621, -1.826, 22.927], [-6.464, -4.723, 22.927], [-7.306, -7.62, 22.927], [-8.148, -10.517, 22.927], [-2.673, -0.999, 22.927], [-7.727, 0.243, 22.927], [-8.569, -2.654, 22.927], [-9.412, -5.551, 22.927], [-10.254, -8.448, 22.927], [-4.779, 1.07, 22.927], [-4.358, -6.792, 22.927], [-5.2, -9.689, 22.927], [-12.36, -6.379, 22.927], [-6.885, 3.14, 22.927]]}, "structure_relaxed_by_DFT": {"cell_angstrom": [[-6.317, 6.208, 0.0], [-6.317, -12.415, 0.0], [0.0, 0.0, 28.427]], "elements": ["O", "O", "O", "O", "O", "O", "Ru", "Ru", "Ru", "Ru", "Ru", "Ru", "Ru", "Ru", "Ru", "Ru", "Ru", "Ru", "O", "O", "O", "O", "O", "O", "O", "O", "O", "O", "O", "O", "O", "O", "O", "O", "O", "O", "O", "O", "O", "O", "O", "O", "Ru", "Ru", "Ru", "Ru", "Ru", "Ru", "Ru", "Ru", "Ru", "Ru", "Ru", "Ru", "O", "O", "O", "O", "O", "O", "O", "O", "O", "O", "O", "O", "O", "O", "O", "O", "O", "O", "O", "O", "O", "O", "O", "O", "Ru", "Ru", "Ru", "Ru", "Ru", "Ru", "Ru", "Ru", "Ru", "Ru", "Ru", "Ru", "O", "O", "O", "O", "O", "O", "O", "O", "O", "O", "O", "O", "O", "O", "O", "O", "O", "O", "Ag", "Ag", "Ag", "Ag", "Ag", "Ag", "Ag", "Ag", "Ag", "Ag", "Ag", "Ag", "Ag", "Ag", "Ag", "Ag", "Ag", "Ag", "Ag", "Ag", "Ag", "Ag", "Ag", "Ag", "Ag", "Ag", "Ag", "Ag", "Ag", "Ag", "Ag", "Ag", "Ag", "Ag", "Ag", "Ag", "Ag", "Ag", "Ag", "Ag", "Ag", "Ag", "Ag", "Ag", "Ag", "Ag", "Ag", "Ag", "Ag", "Ag", "Ag", "Ag", "Ag", "Ag", "Ag", "Ag", "Ag", "Ag", "Ag", "Ag"], "positions_angstrom": [[-3.16, 3.102, 5.5], [-9.477, -6.209, 5.5], [-9.477, -3.105, 5.5], [-3.16, -0.001, 5.5], [-3.16, -6.209, 5.5], [-3.16, -3.105, 5.5], [-6.318, -9.313, 6.749], [-6.318, -6.209, 6.749], [-6.318, -3.105, 6.749], [-0.001, -0.002, 6.749], [-6.318, -0.002, 6.749], [-6.318, 3.102, 6.749], [-9.477, -7.761, 6.582], [-9.477, -4.657, 6.582], [-9.477, -1.553, 6.582], [-3.16, 1.551, 6.582], [-3.16, -4.657, 6.582], [-3.16, -1.553, 6.582], [-5.114, 4.654, 6.62], [-11.432, -4.657, 6.62], [-5.114, -7.761, 6.62], [-5.114, 1.55, 6.62], [-5.114, -4.657, 6.62], [-5.114, -1.553, 6.62], [-7.522, -7.761, 6.62], [-7.522, -4.658, 6.62], [-7.522, -1.554, 6.62], [-7.522, -10.865, 6.62], [-7.522, 1.55, 6.62], [-1.205, -1.554, 6.62], [-3.159, 3.103, 7.896], [-9.477, -6.208, 7.896], [-9.477, -3.104, 7.896], [-3.159, -0.001, 7.896], [-3.159, -6.208, 7.896], [-3.159, -3.104, 7.896], [-6.317, -9.312, 8.608], [-6.317, -6.208, 8.608], [-6.317, -3.104, 8.608], [-0.0, -0.0, 8.608], [-6.317, -0.0, 8.608], [-6.317, 3.104, 8.608], [-3.159, 3.104, 9.824], [-9.476, -6.208, 9.824], [-9.476, -3.104, 9.824], [-3.159, 0.0, 9.824], [-3.159, -6.208, 9.824], [-3.159, -3.104, 9.824], [-6.317, -7.76, 9.824], [-6.317, -4.656, 9.824], [-6.317, -1.552, 9.824], [-6.317, -10.863, 9.824], [-6.317, 1.552, 9.824], [-6.317, 4.656, 9.824], [-8.246, -7.76, 9.824], [-8.246, -4.656, 9.824], [-8.246, -1.552, 9.824], [-1.929, 1.552, 9.824], [-8.246, 1.552, 9.824], [-1.929, -1.552, 9.824], [-10.705, -7.76, 9.824], [-10.705, -4.656, 9.824], [-4.388, -7.76, 9.824], [-4.388, 1.552, 9.824], [-4.388, -4.656, 9.824], [-4.388, -1.552, 9.824], [-6.315, -9.31, 11.062], [-6.322, -6.205, 11.064], [-6.316, -3.105, 11.061], [0.006, -0.002, 11.045], [-6.318, -0.003, 11.068], [-6.328, 3.106, 11.047], [-3.147, 3.101, 11.742], [-9.472, -6.215, 11.738], [-9.485, -3.102, 11.739], [-3.172, 0.004, 11.743], [-3.154, -6.214, 11.741], [-3.157, -3.098, 11.738], [-6.318, -9.314, 12.982], [-6.314, -6.201, 12.981], [-6.324, -3.108, 12.973], [-0.002, -0.006, 12.95], [-6.323, -0.002, 12.99], [-6.317, 3.107, 12.954], [-9.473, -7.769, 12.973], [-9.489, -4.659, 12.962], [-9.483, -1.556, 12.975], [-3.16, 1.554, 12.976], [-3.151, -4.655, 12.962], [-3.163, -1.544, 12.971], [-5.092, 4.644, 13.017], [-11.419, -4.667, 13.005], [-5.095, -7.75, 13.018], [-5.097, 1.567, 13.037], [-5.083, -4.655, 13.034], [-5.099, -1.56, 13.063], [-7.536, -7.759, 13.067], [-7.555, -4.649, 13.049], [-7.552, -1.565, 13.03], [-7.543, -10.878, 13.036], [-7.538, 1.554, 13.009], [-1.228, -1.538, 13.021], [-3.094, 3.095, 14.242], [-9.499, -6.211, 14.144], [-9.597, -3.112, 14.23], [-3.25, 0.015, 14.22], [-9.412, 0.0, 14.229], [-3.098, -3.106, 14.154], [-3.578, -3.722, 16.129], [-5.686, -1.786, 15.781], [-6.429, -4.617, 15.792], [-7.139, -7.469, 15.759], [-7.888, -10.294, 15.806], [-2.446, -0.808, 16.066], [-7.701, 0.324, 15.79], [-8.403, -2.579, 15.995], [-9.29, -5.517, 16.135], [-10.514, -8.51, 15.963], [-4.959, 1.002, 15.749], [-4.439, -6.621, 15.948], [-5.122, -9.566, 15.755], [-12.27, -6.237, 15.901], [-6.937, 3.206, 15.834], [-2.209, -2.57, 18.219], [-4.368, -0.561, 18.124], [-5.272, -3.426, 18.192], [-6.078, -6.325, 18.147], [-6.809, -9.193, 18.113], [-7.65, -12.027, 18.204], [-6.457, 1.523, 18.107], [-7.286, -1.314, 18.158], [-8.121, -4.249, 18.222], [-8.997, -7.3, 18.163], [-9.821, -10.15, 18.107], [-3.073, -5.504, 18.181], [-10.234, -2.17, 18.143], [-11.06, -5.044, 18.184], [-11.967, -7.979, 18.182], [-0.988, -1.41, 20.424], [-3.094, 0.659, 20.424], [-3.936, -2.238, 20.424], [-4.779, -5.135, 20.424], [-5.621, -8.031, 20.424], [-6.463, -10.928, 20.424], [-5.2, 2.728, 20.424], [-6.042, -0.168, 20.424], [-6.884, -3.065, 20.424], [-7.727, -5.962, 20.424], [-8.569, -8.859, 20.424], [-8.148, 1.901, 20.424], [-8.99, -0.996, 20.424], [-9.833, -3.893, 20.424], [-10.675, -6.79, 20.424], [-3.515, -3.893, 22.777], [-5.621, -1.824, 22.777], [-6.463, -4.721, 22.777], [-7.306, -7.618, 22.777], [-8.148, -10.514, 22.777], [-2.673, -0.996, 22.777], [-7.727, 0.245, 22.777], [-8.569, -2.652, 22.777], [-9.411, -5.548, 22.777], [-10.254, -8.445, 22.777], [-4.779, 1.073, 22.777], [-4.358, -6.79, 22.777], [-5.2, -9.687, 22.777], [-12.359, -6.376, 22.777], [-6.884, 3.142, 22.777]]}, "notes_on_the_results": {"known_limit": "The work to part is the strained film's, while the metal's surface energy is the unstrained one. The contact angle, the cap on the work of adhesion and any interface energy therefore mix the two, and may be biased where the strain changes the film's area by over 5%, as it does in this cell. The size of that bias wasn't calculated. There is no Hubbard U, and no spin unless the metal is a magnet, so the oxide's metal ions at the cut face may be poorly described. "}, "run_times": ["search of a film's placings with PET-MAD (168 atoms): 81 s on 16 vCPUs (Intel Xeon).", "r²SCAN+rVV10 relaxation of a slab, 5 runs (60 to 168 atoms): 47 to 354 s each on 16 vCPUs (AMD EPYC)."]}